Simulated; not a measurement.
{"film": "amorphous Y₂O₃", "gas": "H₂", "method": "Plane-wave PAW DFT in VASP 6.6.1, at Γ, in fixed periodic cells with one neutral molecule or atom of the gas. The learned potential PET-MAD-S 1.6, with D3, proposed the sites and paths, and chose the optimiser's steps. Any structure here was then relaxed on r²SCAN+rVV10's own forces, with a cutoff of 400 eV and VASP's standard PAW datasets for most non-metals. Those settings also gave the vibrations, and leave multiple bonds such as N₂'s about 1% too long. Energies are single points at those structures, with more accurate datasets and a cutoff of 600 eV, in r²SCAN+rVV10, rev-vdW-DF2, PBE0-D3(BJ) and r²SCAN. The last lacks long-range dispersion, and any of them may prefer another site or path than the first's. Spin is assumed to be absent. Energies have no zero-point or thermal term, unless they say so.", "cells": "The film is modelled by 6 periodic cells, with no surface, which were chosen from 12 for a low energy and a wide gap. First the learned potential PET-MAD-S 1.6 quenched them from the melt at a median of about 600 K/ps, with springs to keep hot anions from pairing. r²SCAN, in an earlier build of our DFT code, then aged each by keeping whichever of over 100 local disturbances lowered it, and r²SCAN+rVV10 relaxed it to zero stress. This case tried 5 of them, with their atoms relaxed again in VASP.", "check_against_measurements": "This case has no verdict of its own. r²SCAN+rVV10's medians, with zero-point energy, were compared with measurements by marks that were set beforehand. For He, Ne, H₂, O₂, Ar and N₂ in plain, melt-quenched amorphous SiO₂ they're 0.07 eV from silica glass's heats of solution on average, and five bind too strongly. That passes the mark of 0.1 eV, but is 64% of their mean size, so it shows little more than that they're small. SiO₂ of ordinary density that was built by bond switching does the same.", "known_errors": "These are in r²SCAN+rVV10, with percentages of the values' mean size. A case's cells scatter by 0.12 eV (33%) on average, as a standard deviation, so a median of five is itself rough. In cells of 22 films, nearly all of light elements, eight k-points, relaxing at the final settings, or single points in a second code (our DFT code) each moved the value by at most 0.006 eV (under 2%) on average, as did eight copies of the cell with one molecule, in the learned potential. A harder search from another seed found a site more than 0.05 eV lower in 1 of 30 cells, by 0.38 eV (57% of that one).", "film_alone": {"atoms_in_a_cell": {"O": 63, "Y": 42}, "density_g_per_cm3": 5.09, "median_gap_at_Γ_eV": {"r²SCAN+rVV10": 4.14, "rev-vdW-DF2": 3.66, "PBE0-D3(BJ)": 5.94, "r²SCAN": 4.21}}, "definitions": "A cell's energy of solution is that of moving one molecule or atom from the vacuum to the lowest site found in that cell, and is negative where it binds. The gas has to stay whole, with no new covalent bond, though it may bind to a metal's ion, and H₂O, NH₃, HF and H₂ to any cation. The potential relaxed it from dozens of starts in each cell, and r²SCAN+rVV10 from the lowest few of those. A real film also has rare sites that cells so small lack, which could hold the first of a gas more tightly. The gas's vibrations are harmonic, with the film held. One whose force constant is negative or under 0.05 eV/Å² is listed as soft, and is raised to that wherever it's used. The film's strain energy is that of its atoms as they stand, with the gas taken away, minus the relaxed film's. Two of the film's atoms count as bonded up to 0.33 Å beyond their covalent radii's sum, but not a metal to a metal, Si or Ge, nor two cations that only share an edge. A bond is listed as broken or made only if their distance also changes by more than 0.5 Å.", "cells_with_a_value": 5, "doubts": ["Some of these results are doubtful; see the notes after them."], "free_gas_in_r²SCAN+rVV10": {"bonds_Å": [0.742], "wavenumbers_per_cm": [4400]}, "median_energy_of_solution_eV": {"r²SCAN+rVV10": 0.01, "rev-vdW-DF2": 0.07, "PBE0-D3(BJ)": -0.02, "r²SCAN": 0.13}, "methods_with_dispersion_agree": {"on_the_sign": false, "spread_eV": 0.09}, "r²SCAN+rVV10's_median_with_the_gas's_zero-point_energy_eV": 0.17, "by_cell": {"cell 1": {"energy_above_the_free_gas_eV": {"r²SCAN+rVV10": 0.23, "rev-vdW-DF2": 0.29, "PBE0-D3(BJ)": 0.3, "r²SCAN": 0.37}, "r²SCAN+rVV10": {"zero-point_energy_above_the_free_gas's_eV": 0.16, "gas's_wavenumbers_per_cm": [360, 480, 550, 630, 890, 4060], "gas's_bonds_Å": [0.763], "nearest_contacts_Å": "H···O 2.40, H···O 2.42, H···Y 2.43, H···Y 2.48, H···O 2.50, H···O 2.53", "gas's_Bader_charge": -0.05, "from_its_centre_to_the_untouched_film's_nearest_atom_Å": 1.55, "film's_largest_move_Å": "O 1.91", "film's_strain_energy_eV": 0.29, "part_of_that_which_stays_once_the_film_is_relaxed_without_the_gas_eV": 0.26, "film's_bonds_changed": {"broken": {"Y–O": 6}, "made": {"Y–O": 4}}, "gas's_atoms_from_its_centre_Å": "H -0.28 -0.25 0.07; H 0.28 0.25 -0.07", "film's_atoms_within_4_Å_of_that_centre": "Y 1.77 -1.42 -1.02; Y -1.26 1.59 -1.48; O -2.42 1.08 0.24; O 2.65 0.41 0.22; O 0.44 2.62 -0.52; O 0.35 0.62 2.62; O 1.11 -2.41 0.84; O -1.94 -1.69 1.25; O 0.09 -2.44 -1.87; O -0.02 0.44 -3.07; Y 0.04 2.63 1.73; Y 2.19 -0.76 2.15; Y -1.02 -3.19 0.04; Y -3.43 -0.78 -0.48; Y -1.54 -0.47 3.28; O -2.79 0.20 -2.45; Y -1.56 -1.59 -3.14; Y 2.67 2.80 -0.24"}}, "cell 2": {"energy_above_the_free_gas_eV": {"r²SCAN+rVV10": 0.01, "rev-vdW-DF2": 0.07, "PBE0-D3(BJ)": -0.07, "r²SCAN": 0.13}, "r²SCAN+rVV10": {"zero-point_energy_above_the_free_gas's_eV": 0.16, "gas's_wavenumbers_per_cm": [360, 440, 570, 730, 870, 3970], "gas's_bonds_Å": [0.767], "nearest_contacts_Å": "H···O 1.99, H···O 2.33, H···Y 2.48, H···O 2.49, H···Y 2.66, H···O 2.73", "gas's_Bader_charge": -0.06, "from_its_centre_to_the_untouched_film's_nearest_atom_Å": 1.78, "film's_largest_move_Å": "Y 1.15", "film's_strain_energy_eV": 0.05, "film's_bonds_changed": {"broken": {"Y–O": 2}, "made": {"Y–O": 2}}, "gas's_atoms_from_its_centre_Å": "H -0.06 0.27 0.26; H 0.06 -0.27 -0.26", "film's_atoms_within_4_Å_of_that_centre": "O -0.40 -1.39 -1.85; Y 1.95 1.60 -0.32; O -0.98 0.67 2.37; Y 0.58 -1.14 2.42; O 0.31 2.73 0.42; O 2.39 0.38 1.47; O -2.25 1.59 -0.91; O -0.59 -2.73 0.98; Y -1.62 0.20 -2.68; O 2.76 -0.16 -1.54; Y -2.93 0.81 1.17; O -3.07 -1.30 0.20; Y -1.80 -2.73 -0.91; Y 0.40 2.39 2.62; Y 1.56 -1.88 -2.69; Y 3.32 -1.45 0.37; O 2.19 -2.57 1.80; O 2.29 -2.97 -0.91; O -0.30 1.94 -3.34; Y -1.07 3.69 -0.91"}}, "cell 3": {"energy_above_the_free_gas_eV": {"r²SCAN+rVV10": 0.08, "rev-vdW-DF2": 0.14, "PBE0-D3(BJ)": -0.02, "r²SCAN": 0.19}, "r²SCAN+rVV10": {"zero-point_energy_above_the_free_gas's_eV": 0.16, "gas's_wavenumbers_per_cm": [340, 390, 620, 700, 950, 4030], "gas's_bonds_Å": [0.764], "nearest_contacts_Å": "H···O 2.05, H···O 2.35, H···Y 2.42, H···O 2.51, H···O 2.63, H···Y 2.67", "gas's_Bader_charge": -0.05, "from_its_centre_to_the_untouched_film's_nearest_atom_Å": 2.28, "film's_largest_move_Å": "O 0.16", "film's_strain_energy_eV": 0.06, "film's_bonds_changed": "none", "gas's_atoms_from_its_centre_Å": "H -0.13 0.35 -0.06; H 0.13 -0.35 0.06", "film's_atoms_within_4_Å_of_that_centre": "O -1.20 1.57 -1.32; Y 2.33 0.62 0.32; O 0.14 -2.09 -1.52; Y -1.12 -0.51 -2.39; O 1.50 -0.68 2.14; O -1.60 1.16 1.96; O -1.49 -2.05 1.51; Y -0.54 -0.59 2.88; O 1.50 2.50 1.27; O 2.42 1.33 -1.71; Y -2.33 2.43 0.26; O -3.05 -0.77 -1.32; O 3.27 -1.33 0.06; Y -0.49 -3.53 0.01; Y -3.45 -1.51 0.69; O 0.00 0.86 -3.74; Y -0.12 2.78 2.78"}}, "cell 4": {"energy_above_the_free_gas_eV": {"r²SCAN+rVV10": -0.01, "rev-vdW-DF2": 0.05, "PBE0-D3(BJ)": -0.02, "r²SCAN": 0.12}, "r²SCAN+rVV10": {"zero-point_energy_above_the_free_gas's_eV": 0.13, "gas's_wavenumbers_per_cm": [240, 340, 410, 610, 660, 4170], "gas's_bonds_Å": [0.756], "nearest_contacts_Å": "H···O 2.27, H···O 2.34, H···Y 2.63, H···Y 2.67, H···O 2.68, H···O 2.78", "gas's_Bader_charge": -0.05, "from_its_centre_to_the_untouched_film's_nearest_atom_Å": 2.44, "film's_largest_move_Å": "O 0.17", "film's_strain_energy_eV": 0.03, "film's_bonds_changed": "none", "gas's_atoms_from_its_centre_Å": "H -0.37 -0.01 -0.06; H 0.37 0.01 0.06", "film's_atoms_within_4_Å_of_that_centre": "O -2.20 -1.32 0.20; Y -0.13 1.21 2.35; O 2.06 0.87 1.45; Y -0.45 -2.44 1.05; O 1.16 1.17 -2.22; O -0.86 -0.81 2.57; O 1.41 -2.55 -0.24; O -1.99 1.60 -1.68; O -2.15 1.40 1.66; Y 2.70 1.58 -0.62; Y -3.21 0.67 -0.12; O -0.13 -2.05 -2.69; Y -0.17 2.96 -1.93; Y 1.74 -0.69 -3.19; O 1.49 3.46 -0.53; O 1.21 -2.55 2.65; Y -2.72 -2.32 -1.64; Y 2.85 -0.99 2.60"}}, "cell 5": {"energy_above_the_free_gas_eV": {"r²SCAN+rVV10": -0.06, "rev-vdW-DF2": 0.0, "PBE0-D3(BJ)": -0.12, "r²SCAN": 0.06}, "r²SCAN+rVV10": {"zero-point_energy_above_the_free_gas's_eV": 0.14, "gas's_wavenumbers_per_cm": [230, 390, 470, 660, 930, 3950], "gas's_bonds_Å": [0.768], "nearest_contacts_Å": "H···O 2.10, H···O 2.33, H···Y 2.54, H···Y 2.71, H···O 2.76, H···O 2.76", "gas's_Bader_charge": -0.07, "from_its_centre_to_the_untouched_film's_nearest_atom_Å": 2.44, "film's_largest_move_Å": "Y 0.05", "film's_strain_energy_eV": 0.02, "film's_bonds_changed": "none", "gas's_atoms_from_its_centre_Å": "H 0.36 0.06 0.12; H -0.36 -0.06 -0.12", "film's_atoms_within_4_Å_of_that_centre": "O -2.35 -0.71 -0.23; Y 0.39 2.51 -0.56; O 2.47 -0.12 1.08; O 0.13 -0.98 2.67; Y 1.30 -2.23 1.22; O 1.71 1.40 -1.95; O -1.51 1.92 -1.65; Y -2.09 -0.63 2.14; O -0.27 -1.33 -2.75; O 0.97 2.57 1.60; Y -2.17 -0.23 -2.46; Y 3.11 -0.19 -1.11; Y 1.43 0.85 2.90; O 2.56 -2.36 -0.52; O 0.06 -3.52 -0.18; O -2.67 1.67 1.63; Y -2.10 -2.95 -0.28; Y 1.23 -3.03 -2.14; Y 1.04 0.15 -3.84"}}}, "notes_on_the_results": {"doubts": ["The gas broke up or bonded to the film in 169 of the learned potential's 1524 relaxations to a site. Those runs are left out. Many starts force it into tight places, so that share isn't a likelihood. Such a reaction could hold it more tightly, or carry it through in another form.", "At cell 2's lowest site, the film has settled 0.03 eV below its first form, even with the gas taken out, so that energy counts from the settled film."]}, "run_times": ["r²SCAN+rVV10 relaxation and vibrations of the free gas, in VASP (2 atoms): 198 s on 16 vCPUs (AMD EPYC).", "single points in r²SCAN+rVV10, then rev-vdW-DF2, then r²SCAN, then PBE0-D3(BJ), in VASP, 18 runs (2 to 107 atoms): 162 to 4,393 s each on 16 vCPUs (AMD EPYC, Intel Xeon).", "r²SCAN+rVV10 relaxation of the film alone, in VASP, 10 runs (105 atoms): 367 to 4,000 s each on 16 vCPUs (AMD EPYC, Intel Xeon).", "the search for sites and paths with the learned potential PET-MAD-S 1.6, 5 runs (107 atoms): 3,459 to 8,921 s each on 16 vCPUs (AMD EPYC, Intel Xeon).", "r²SCAN+rVV10 relaxation of the gas at a site, in VASP, 20 runs (107 atoms): 284 to 1,106 s each on 16 vCPUs (AMD EPYC, Intel Xeon).", "r²SCAN+rVV10 search for the saddle at a top, in VASP, 43 runs (107 atoms): 447 to 2,129 s each on 16 vCPUs (AMD EPYC, Intel Xeon).", "r²SCAN+rVV10 relaxations from both sides of the highest top, in VASP, 5 runs (107 atoms): 2,483 to 4,747 s each on 16 vCPUs (AMD EPYC, Intel Xeon).", "single points in r²SCAN+rVV10, in VASP, 10 runs (105 atoms): 378 to 776 s each on 16 vCPUs (AMD EPYC, Intel Xeon).", "r²SCAN+rVV10 vibrations of the gas in the held film, in VASP, 10 runs (107 atoms): 840 to 2,144 s each on 16 vCPUs (AMD EPYC, Intel Xeon)."]}